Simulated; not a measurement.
{"formula": "TmNiAl4", "space_group": "Cmcm", "property": "relaxed structure and formation energy", "method": {"name": "r²SCAN", "program": "our DFT code", "known_error": "On compounds of trivalent lanthanides with 4f in the core in our tests, it missed measured volumes by 1.5% and five formation enthalpies by 0.1 eV per atom on average. Its competing phases and elements may have used one too. Put on one zero, their energies agreed within 0.13 meV per atom in nine of ten, but about one magnetic run in fifty ended in another state."}, "notes": ["A learned potential took the relaxation's first steps, and DFT finished it. No distortion of lower symmetry was looked for, except any that an order of spins or orbitals brings, so the crystal may be unstable against one.", "The hull is built from a list of measured and predicted phases of these elements, in the same method. Most of those were relaxed by a learned potential and then loosely by DFT, which in a few left the potential's cell as it was.", "The states at the Fermi level are averaged over about 0.1 eV.", "A label such as Al1 counts that element's sites, in the structure's order.", "The formation energy is relative to hcp Tm (taken without spin, though weak 5d moments would lower it by about 25 meV per atom), ferromagnetic fcc Ni and fcc Al.", "Our list of phases has no other structure of this formula, so none was compared.", "Tm is calculated as trivalent, with its 4f electrons held in the core, so their moment and levels are left out. Its PAW file is pslibrary's, regenerated with an added f projector that was set by agreement with VASP.", "Holding 4f in the core leaves false steps in formation energy from one lanthanide to the next. The energy above the hull mostly cancels these steps. A frozen 4f shell overstates the lanthanides' contraction. In our r²SCAN tests against measured cells, insulators' volumes were typically 2% too large with Pr or Nd and 1 to 2% too small with Dy to Tm, against 0.5% too large with Y, La or Lu."], "values": {"formation_energy_eV_per_atom": -0.575, "energy_above_hull_meV_per_atom": 1, "band_gap_eV": 0.0, "states_at_fermi_level_per_eV_per_atom": 0.31, "unenhanced_sommerfeld_coefficient_mJ_per_K2_per_mol_of_atoms": 0.72, "density_g_per_cm3": 5.57, "volume_Å3_per_atom": 16.69, "magnetic_order_without_4f_moments": "none", "dimensions_of_bonding": 3, "is_polar": false, "nearest_neighbours_Å": {"Ni–Al": 2.3, "Al–Al": 2.59, "Tm–Al": 2.97}, "neighbours": {"Tm": "13 Al at 2.97 to 3.36 Å and 2 Ni at 3.06 Å", "Ni": "7 Al (1 at 2.30, 2 at 2.37 and 4 at 2.46 Å) and 2 Tm at 3.06 Å", "Al1": "8 Al (4 at 2.84, 2 at 2.88 and 2 at 3.29 Å) and 4 Tm at 3.17 Å [distorted cuboctahedron]", "Al2": "1 Ni at 2.30 Å, 8 Al (4 at 2.84 and 4 at 2.93 Å) and 3 Tm (1 at 2.97 and 2 at 3.36 Å) [distorted cuboctahedron]", "Al3": "3 Ni (1 at 2.37 and 2 at 2.46 Å), 6 Al at 2.59 to 2.93 Å and 3 Tm (2 at 3.01 and 1 at 3.19 Å)"}, "shortest_distances_of_other_pairs_Å": {"Ni–Ni": 3.91}, "lowest_mixture_of_other_formulas": [{"formula": "TmNi3Al9", "space_group": "R32", "share_of_atoms": 0.433, "formation_energy_eV_per_atom": -0.553, "structure_is_by_analogy": true}, {"formula": "TmAl2", "space_group": "Fd-3m", "share_of_atoms": 0.4, "formation_energy_eV_per_atom": -0.573, "structure_is_from": "the Materials Project"}, {"formula": "Ni2Al3", "space_group": "P-3m1", "share_of_atoms": 0.167, "formation_energy_eV_per_atom": -0.64, "structure_is_from": "the Materials Project"}], "energy_above_that_mixture_meV_per_atom": 1}, "structure": {"cell": {"a": 4.009, "b": 15.171, "c": 6.586}, "sites": [["Tm", "4c", 0, 0.3802, 0.25], ["Ni", "4c", 0, 0.7276, 0.25], ["Al", "4a", 0, 0, 0], ["Al", "4c", 0, 0.5758, 0.25], ["Al", "8f", 0, 0.1882, 0.0534]], "relaxed_in": "r²SCAN", "before_relaxation": {"source": "a calculated one from the Materials Project", "space_group": "Cmcm", "cell": {"a": 4.02, "b": 15.17, "c": 6.55}, "sites": [["Tm", "4c", 0, 0.3805, 0.25], ["Ni", "4c", 0, 0.7267, 0.25], ["Al", "4a", 0, 0, 0], ["Al", "4c", 0, 0.5755, 0.25], ["Al", "8f", 0, 0.1882, 0.0529]]}}, "notes_on_the_results": {"notes": ["The relaxed crystal is itself among the listed phases, one from the Materials Project, and the Materials Project or the COD lists a sample in its space group.", "No lower state came from starting with parallel or opposed spins."]}, "run_times": {"relaxation_and_ground_state": ["The learned potential PET-OMat, first guess at the structure, which DFT may not use (12 atoms): 9 s on 4 vCPUs (AMD EPYC).", "Our DFT code, r²SCAN single point, 8 runs (12 atoms): from 8 s (200 k-points, light settings) to 21 s (162 k-points, spin-polarised, light settings) on 4 vCPUs (AMD EPYC), summing to 1.7 min.", "Our DFT code, r²SCAN single point, 5 runs: from 9 s (12 atoms, 480 k-points) to 28 s (24 atoms, 96 k-points, spin-polarised, light settings) on 16 vCPUs (AMD EPYC), summing to 81 s.", "Our DFT code, r²SCAN relaxation, 2 runs (12 atoms): 7 s (200 k-points, 5 steps) and 9 s (480 k-points, 3 steps) on 16 vCPUs (AMD EPYC).", "Our DFT code, r²SCAN single point with band energies (12 atoms, 240 k-points, bands at 217 k-points): 15 s on 16 vCPUs (AMD EPYC).", "Together these used 37 vCPU-minutes."]}}